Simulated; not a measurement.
{"series": "on several surfaces: first Si₂Cl₆ binds at X–H and loses Cl as HCl; and in this step H₂O replaces the grafted group's Cl with OH, releasing HCl", "what_changes": "the surface", "about": "These values are gathered from the members' own records, and the series may have further members that aren't given here. A pair of members is compared in the methods that have both. The methods disagree on it if two put it in opposite orders, each by more than any stated margin, and it's otherwise too close to tell if one is within that margin. Signs are counted likewise. A percentage is null where the mean size is within the margin. Agreement between methods doesn't show that they're right.", "quantities": [{"quantity": "the barrier from the lowest earlier minimum on the surface to the saddle, in eV", "methods_and_checks": ["Plane-wave PAW DFT on slabs in VASP 6.6.1, with no zero-point terms. A learned potential proposed the structures, r²SCAN+rVV10 converged them, and any other method is a single point on those. This sort of step missed our check against measurements. Against 4 measured apparent activation energies, of silanes with silica's OH and of water with Al–CH₃, with zero-point terms added, r²SCAN+rVV10 was off by 0.27 eV on average (31% of their mean size), and too low in 2. On the same structures the error was 0.26 eV (30%) in HSE06-D3(BJ), 0.28 eV (33%) in rev-vdW-DF2, 0.48 eV (56%) in RPBE. Of 5 differences over 0.3 eV between those cases, r²SCAN+rVV10 had the right sign in 3, and was off by 0.45 eV (55%) on average. One reference was measured in supercritical CO₂, and one is our slope through two measured rates. No barrier of a metal precursor, or on a nitride, was checked. As a rough test of energies, one molecule's ligand exchanges in r²SCAN+rVV10 released this share of a whole cycle's measured heat, which includes the film's condensation: 72% for Al₂O₃. These checks, and any counts of repeated searches, are from calculations in our DFT code, another code. On our DFT code's structures for 81 cases, VASP's barriers and energies differed from that code's by a mean 0.016 eV in r²SCAN+rVV10 (1.4% of their mean size), by 0.009 eV or less in HSE06-D3(BJ) and RPBE (under 1%), and by 0.031 eV in rev-vdW-DF2 (3%). In the 38 quickest of 64 cases that were repeated whole, r²SCAN+rVV10's values differed by a median 0.013 eV (1%). But three of those searches ended with another path or site, and had values up to fourfold, or 1.5 eV, apart. RPBE has no dispersion term, so can put a state that dispersion binds, as it does a large adsorbed molecule, far too high. The methods' agreement is therefore also counted without it."], "members": [{"member": "hydroxylated monoclinic HfO₂(-111), with 2.3 terminal OH and 2.3 bridging OH per nm²", "note": "Its own record lists a doubt. A ligand on its prepared surface had gained or lost an atom. It counts from the gas bound at another site.", "r²SCAN+rVV10": 1.5, "HSE06-D3(BJ)": 1.54, "rev-vdW-DF2": 1.43, "RPBE": 1.4}, {"member": "hydroxylated α-Al₂O₃(0001), with 15.3 bridging OH per nm²", "note": "Its own record lists a doubt. Its saddle is very loose, or another motion's.", "r²SCAN+rVV10": 0.47, "HSE06-D3(BJ)": 0.51, "rev-vdW-DF2": 0.49, "RPBE": 0.38}], "agreement": {"margin": 0.03, "all methods but RPBE": {"on_each_member's_sign": {"agree": 2, "disagree": 0}, "on_each_pair's_order": {"agree": 1, "disagree": 0}}, "all methods": {"on_each_member's_sign": {"agree": 2, "disagree": 0}, "on_each_pair's_order": {"agree": 1, "disagree": 0}}, "HSE06-D3(BJ) against r²SCAN+rVV10": {"on_each_member's_sign": {"agree": 2, "disagree": 0}, "on_each_pair's_order": {"agree": 1, "disagree": 0}, "mean_difference": 0.04, "mean_absolute_difference_as_percent_of_the_mean_size": 4.1, "mean_absolute_difference_in_changes_between_members_as_percent_of_their_mean_size": 0.0}, "rev-vdW-DF2 against r²SCAN+rVV10": {"on_each_member's_sign": {"agree": 2, "disagree": 0}, "on_each_pair's_order": {"agree": 1, "disagree": 0}, "mean_difference": -0.025, "mean_absolute_difference_as_percent_of_the_mean_size": 4.6, "mean_absolute_difference_in_changes_between_members_as_percent_of_their_mean_size": 8.7}, "RPBE against r²SCAN+rVV10": {"on_each_member's_sign": {"agree": 2, "disagree": 0}, "on_each_pair's_order": {"agree": 1, "disagree": 0}, "mean_difference": -0.095, "mean_absolute_difference_as_percent_of_the_mean_size": 9.6, "mean_absolute_difference_in_changes_between_members_as_percent_of_their_mean_size": 1.0}}}, {"quantity": "the largest rise on the whole way from the reactants to the products, any desorption included, in eV", "methods_and_checks": ["Plane-wave PAW DFT on slabs in VASP 6.6.1, with no zero-point terms. A learned potential proposed the structures, r²SCAN+rVV10 converged them, and any other method is a single point on those. This sort of step missed our check against measurements. Against 4 measured apparent activation energies, of silanes with silica's OH and of water with Al–CH₃, with zero-point terms added, r²SCAN+rVV10 was off by 0.27 eV on average (31% of their mean size), and too low in 2. On the same structures the error was 0.26 eV (30%) in HSE06-D3(BJ), 0.28 eV (33%) in rev-vdW-DF2, 0.48 eV (56%) in RPBE. Of 5 differences over 0.3 eV between those cases, r²SCAN+rVV10 had the right sign in 3, and was off by 0.45 eV (55%) on average. One reference was measured in supercritical CO₂, and one is our slope through two measured rates. No barrier of a metal precursor, or on a nitride, was checked. As a rough test of energies, one molecule's ligand exchanges in r²SCAN+rVV10 released this share of a whole cycle's measured heat, which includes the film's condensation: 72% for Al₂O₃. These checks, and any counts of repeated searches, are from calculations in our DFT code, another code. On our DFT code's structures for 81 cases, VASP's barriers and energies differed from that code's by a mean 0.016 eV in r²SCAN+rVV10 (1.4% of their mean size), by 0.009 eV or less in HSE06-D3(BJ) and RPBE (under 1%), and by 0.031 eV in rev-vdW-DF2 (3%). In the 38 quickest of 64 cases that were repeated whole, r²SCAN+rVV10's values differed by a median 0.013 eV (1%). But three of those searches ended with another path or site, and had values up to fourfold, or 1.5 eV, apart. RPBE has no dispersion term, so can put a state that dispersion binds, as it does a large adsorbed molecule, far too high. The methods' agreement is therefore also counted without it."], "members": [{"member": "hydroxylated monoclinic HfO₂(-111), with 2.3 terminal OH and 2.3 bridging OH per nm²", "note": "Its own record lists a doubt. A ligand on its prepared surface had gained or lost an atom. It counts from the gas bound at another site.", "r²SCAN+rVV10": 1.5, "HSE06-D3(BJ)": 1.54, "rev-vdW-DF2": 1.43, "RPBE": 1.4}, {"member": "hydroxylated α-Al₂O₃(0001), with 15.3 bridging OH per nm²", "note": "Its own record lists a doubt.", "r²SCAN+rVV10": 0.79, "HSE06-D3(BJ)": 0.8, "rev-vdW-DF2": 0.72, "RPBE": 0.38}], "agreement": {"margin": 0.03, "all methods but RPBE": {"on_each_member's_sign": {"agree": 2, "disagree": 0}, "on_each_pair's_order": {"agree": 1, "disagree": 0}}, "all methods": {"on_each_member's_sign": {"agree": 2, "disagree": 0}, "on_each_pair's_order": {"agree": 1, "disagree": 0}}, "HSE06-D3(BJ) against r²SCAN+rVV10": {"on_each_member's_sign": {"agree": 2, "disagree": 0}, "on_each_pair's_order": {"agree": 1, "disagree": 0}, "mean_difference": 0.025, "mean_absolute_difference_as_percent_of_the_mean_size": 2.2, "mean_absolute_difference_in_changes_between_members_as_percent_of_their_mean_size": 4.2}, "rev-vdW-DF2 against r²SCAN+rVV10": {"on_each_member's_sign": {"agree": 2, "disagree": 0}, "on_each_pair's_order": {"agree": 1, "disagree": 0}, "mean_difference": -0.07, "mean_absolute_difference_as_percent_of_the_mean_size": 6.1, "mean_absolute_difference_in_changes_between_members_as_percent_of_their_mean_size": 0.0}, "RPBE against r²SCAN+rVV10": {"on_each_member's_sign": {"agree": 2, "disagree": 0}, "on_each_pair's_order": {"agree": 1, "disagree": 0}, "mean_difference": -0.255, "mean_absolute_difference_as_percent_of_the_mean_size": 22.3, "mean_absolute_difference_in_changes_between_members_as_percent_of_their_mean_size": 43.7}}}, {"quantity": "the saddle's energy from the gas, in eV", "methods_and_checks": ["Plane-wave PAW DFT on slabs in VASP 6.6.1, with no zero-point terms. A learned potential proposed the structures, r²SCAN+rVV10 converged them, and any other method is a single point on those. This sort of step missed our check against measurements. Against 4 measured apparent activation energies, of silanes with silica's OH and of water with Al–CH₃, with zero-point terms added, r²SCAN+rVV10 was off by 0.27 eV on average (31% of their mean size), and too low in 2. On the same structures the error was 0.26 eV (30%) in HSE06-D3(BJ), 0.28 eV (33%) in rev-vdW-DF2, 0.48 eV (56%) in RPBE. Of 5 differences over 0.3 eV between those cases, r²SCAN+rVV10 had the right sign in 3, and was off by 0.45 eV (55%) on average. One reference was measured in supercritical CO₂, and one is our slope through two measured rates. No barrier of a metal precursor, or on a nitride, was checked. As a rough test of energies, one molecule's ligand exchanges in r²SCAN+rVV10 released this share of a whole cycle's measured heat, which includes the film's condensation: 72% for Al₂O₃. These checks, and any counts of repeated searches, are from calculations in our DFT code, another code. On our DFT code's structures for 81 cases, VASP's barriers and energies differed from that code's by a mean 0.016 eV in r²SCAN+rVV10 (1.4% of their mean size), by 0.009 eV or less in HSE06-D3(BJ) and RPBE (under 1%), and by 0.031 eV in rev-vdW-DF2 (3%). In the 38 quickest of 64 cases that were repeated whole, r²SCAN+rVV10's values differed by a median 0.013 eV (1%). But three of those searches ended with another path or site, and had values up to fourfold, or 1.5 eV, apart. RPBE has no dispersion term, so can put a state that dispersion binds, as it does a large adsorbed molecule, far too high. The methods' agreement is therefore also counted without it."], "members": [{"member": "hydroxylated monoclinic HfO₂(-111), with 2.3 terminal OH and 2.3 bridging OH per nm²", "note": "Its own record lists a doubt. A ligand on its prepared surface had gained or lost an atom.", "r²SCAN+rVV10": 0.2, "HSE06-D3(BJ)": 0.33, "rev-vdW-DF2": 0.26, "RPBE": 0.76}, {"member": "hydroxylated α-Al₂O₃(0001), with 15.3 bridging OH per nm²", "note": "Its own record lists a doubt. Its saddle is very loose, or another motion's.", "r²SCAN+rVV10": -0.32, "HSE06-D3(BJ)": -0.23, "rev-vdW-DF2": -0.25, "RPBE": -0.02}], "agreement": {"margin": 0.03, "all methods but RPBE": {"on_each_member's_sign": {"agree": 2, "disagree": 0}, "on_each_pair's_order": {"agree": 1, "disagree": 0}}, "all methods": {"on_each_member's_sign": {"agree": 1, "disagree": 0, "too_close_to_tell": 1}, "on_each_pair's_order": {"agree": 1, "disagree": 0}}, "HSE06-D3(BJ) against r²SCAN+rVV10": {"on_each_member's_sign": {"agree": 2, "disagree": 0}, "on_each_pair's_order": {"agree": 1, "disagree": 0}, "mean_difference": 0.11, "mean_absolute_difference_as_percent_of_the_mean_size": 42.3, "mean_absolute_difference_in_changes_between_members_as_percent_of_their_mean_size": 7.7}, "rev-vdW-DF2 against r²SCAN+rVV10": {"on_each_member's_sign": {"agree": 2, "disagree": 0}, "on_each_pair's_order": {"agree": 1, "disagree": 0}, "mean_difference": 0.065, "mean_absolute_difference_as_percent_of_the_mean_size": 25.0, "mean_absolute_difference_in_changes_between_members_as_percent_of_their_mean_size": 1.9}, "RPBE against r²SCAN+rVV10": {"on_each_member's_sign": {"agree": 1, "disagree": 0, "too_close_to_tell": 1}, "on_each_pair's_order": {"agree": 1, "disagree": 0}, "mean_difference": 0.43, "mean_absolute_difference_as_percent_of_the_mean_size": 165.4, "mean_absolute_difference_in_changes_between_members_as_percent_of_their_mean_size": 50.0}}}, {"quantity": "the adsorption energy, in eV", "methods_and_checks": ["Plane-wave PAW DFT on slabs in VASP 6.6.1, with no zero-point terms. A learned potential proposed the structures, r²SCAN+rVV10 converged them, and any other method is a single point on those. This sort of step missed our check against measurements. Against 4 measured apparent activation energies, of silanes with silica's OH and of water with Al–CH₃, with zero-point terms added, r²SCAN+rVV10 was off by 0.27 eV on average (31% of their mean size), and too low in 2. On the same structures the error was 0.26 eV (30%) in HSE06-D3(BJ), 0.28 eV (33%) in rev-vdW-DF2, 0.48 eV (56%) in RPBE. Of 5 differences over 0.3 eV between those cases, r²SCAN+rVV10 had the right sign in 3, and was off by 0.45 eV (55%) on average. One reference was measured in supercritical CO₂, and one is our slope through two measured rates. No barrier of a metal precursor, or on a nitride, was checked. As a rough test of energies, one molecule's ligand exchanges in r²SCAN+rVV10 released this share of a whole cycle's measured heat, which includes the film's condensation: 72% for Al₂O₃. These checks, and any counts of repeated searches, are from calculations in our DFT code, another code. On our DFT code's structures for 81 cases, VASP's barriers and energies differed from that code's by a mean 0.016 eV in r²SCAN+rVV10 (1.4% of their mean size), by 0.009 eV or less in HSE06-D3(BJ) and RPBE (under 1%), and by 0.031 eV in rev-vdW-DF2 (3%). In the 38 quickest of 64 cases that were repeated whole, r²SCAN+rVV10's values differed by a median 0.013 eV (1%). But three of those searches ended with another path or site, and had values up to fourfold, or 1.5 eV, apart. RPBE has no dispersion term, so can put a state that dispersion binds, as it does a large adsorbed molecule, far too high. The methods' agreement is therefore also counted without it."], "members": [{"member": "hydroxylated monoclinic HfO₂(-111), with 2.3 terminal OH and 2.3 bridging OH per nm²", "note": "Its own record lists a doubt. A ligand on its prepared surface had gained or lost an atom.", "r²SCAN+rVV10": -1.3, "HSE06-D3(BJ)": -1.21, "rev-vdW-DF2": -1.17, "RPBE": -0.64}, {"member": "hydroxylated α-Al₂O₃(0001), with 15.3 bridging OH per nm²", "note": "Its own record lists a doubt.", "r²SCAN+rVV10": -0.79, "HSE06-D3(BJ)": -0.74, "rev-vdW-DF2": -0.74, "RPBE": -0.4}], "agreement": {"margin": 0.03, "all methods but RPBE": {"on_each_member's_sign": {"agree": 2, "disagree": 0}, "on_each_pair's_order": {"agree": 1, "disagree": 0}}, "all methods": {"on_each_member's_sign": {"agree": 2, "disagree": 0}, "on_each_pair's_order": {"agree": 1, "disagree": 0}}, "HSE06-D3(BJ) against r²SCAN+rVV10": {"on_each_member's_sign": {"agree": 2, "disagree": 0}, "on_each_pair's_order": {"agree": 1, "disagree": 0}, "mean_difference": 0.07, "mean_absolute_difference_as_percent_of_the_mean_size": 6.7, "mean_absolute_difference_in_changes_between_members_as_percent_of_their_mean_size": 7.8}, "rev-vdW-DF2 against r²SCAN+rVV10": {"on_each_member's_sign": {"agree": 2, "disagree": 0}, "on_each_pair's_order": {"agree": 1, "disagree": 0}, "mean_difference": 0.09, "mean_absolute_difference_as_percent_of_the_mean_size": 8.6, "mean_absolute_difference_in_changes_between_members_as_percent_of_their_mean_size": 15.7}, "RPBE against r²SCAN+rVV10": {"on_each_member's_sign": {"agree": 2, "disagree": 0}, "on_each_pair's_order": {"agree": 1, "disagree": 0}, "mean_difference": 0.525, "mean_absolute_difference_as_percent_of_the_mean_size": 50.2, "mean_absolute_difference_in_changes_between_members_as_percent_of_their_mean_size": 52.9}}}, {"quantity": "the reaction energy, in eV", "methods_and_checks": ["Plane-wave PAW DFT on slabs in VASP 6.6.1, with no zero-point terms. A learned potential proposed the structures, r²SCAN+rVV10 converged them, and any other method is a single point on those. This sort of step missed our check against measurements. Against 4 measured apparent activation energies, of silanes with silica's OH and of water with Al–CH₃, with zero-point terms added, r²SCAN+rVV10 was off by 0.27 eV on average (31% of their mean size), and too low in 2. On the same structures the error was 0.26 eV (30%) in HSE06-D3(BJ), 0.28 eV (33%) in rev-vdW-DF2, 0.48 eV (56%) in RPBE. Of 5 differences over 0.3 eV between those cases, r²SCAN+rVV10 had the right sign in 3, and was off by 0.45 eV (55%) on average. One reference was measured in supercritical CO₂, and one is our slope through two measured rates. No barrier of a metal precursor, or on a nitride, was checked. As a rough test of energies, one molecule's ligand exchanges in r²SCAN+rVV10 released this share of a whole cycle's measured heat, which includes the film's condensation: 72% for Al₂O₃. These checks, and any counts of repeated searches, are from calculations in our DFT code, another code. On our DFT code's structures for 81 cases, VASP's barriers and energies differed from that code's by a mean 0.016 eV in r²SCAN+rVV10 (1.4% of their mean size), by 0.009 eV or less in HSE06-D3(BJ) and RPBE (under 1%), and by 0.031 eV in rev-vdW-DF2 (3%). In the 38 quickest of 64 cases that were repeated whole, r²SCAN+rVV10's values differed by a median 0.013 eV (1%). But three of those searches ended with another path or site, and had values up to fourfold, or 1.5 eV, apart. RPBE has no dispersion term, so can put a state that dispersion binds, as it does a large adsorbed molecule, far too high. The methods' agreement is therefore also counted without it."], "members": [{"member": "hydroxylated monoclinic HfO₂(-111), with 2.3 terminal OH and 2.3 bridging OH per nm²", "note": "Its own record lists a doubt. A ligand on its prepared surface had gained or lost an atom. In RPBE another of its products lies lower.", "r²SCAN+rVV10": -0.61, "HSE06-D3(BJ)": -0.55, "rev-vdW-DF2": -0.49, "RPBE": -0.26}, {"member": "hydroxylated α-Al₂O₃(0001), with 15.3 bridging OH per nm²", "note": "Its own record lists a doubt.", "r²SCAN+rVV10": -0.21, "HSE06-D3(BJ)": -0.08, "rev-vdW-DF2": -0.15, "RPBE": -0.26}], "agreement": {"margin": 0.03, "all methods but RPBE": {"on_each_member's_sign": {"agree": 2, "disagree": 0}, "on_each_pair's_order": {"agree": 1, "disagree": 0}}, "all methods": {"on_each_member's_sign": {"agree": 2, "disagree": 0}, "on_each_pair's_order": {"agree": 0, "disagree": 0, "too_close_to_tell": 1}}, "HSE06-D3(BJ) against r²SCAN+rVV10": {"on_each_member's_sign": {"agree": 2, "disagree": 0}, "on_each_pair's_order": {"agree": 1, "disagree": 0}, "mean_difference": 0.095, "mean_absolute_difference_as_percent_of_the_mean_size": 23.2, "mean_absolute_difference_in_changes_between_members_as_percent_of_their_mean_size": 17.5}, "rev-vdW-DF2 against r²SCAN+rVV10": {"on_each_member's_sign": {"agree": 2, "disagree": 0}, "on_each_pair's_order": {"agree": 1, "disagree": 0}, "mean_difference": 0.09, "mean_absolute_difference_as_percent_of_the_mean_size": 22.0, "mean_absolute_difference_in_changes_between_members_as_percent_of_their_mean_size": 15.0}, "RPBE against r²SCAN+rVV10": {"on_each_member's_sign": {"agree": 2, "disagree": 0}, "on_each_pair's_order": {"agree": 0, "disagree": 0, "too_close_to_tell": 1}, "mean_difference": 0.15, "mean_absolute_difference_as_percent_of_the_mean_size": 48.8, "mean_absolute_difference_in_changes_between_members_as_percent_of_their_mean_size": 100.0}}}]}